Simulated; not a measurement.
{"reaction": "In(NMe2)2 → In(NMe2) + NMe2", "what": "Loss of NMe2 from bis(dimethylamido)indium as a radical, in the gas", "ligands": {"NMe2": "dimethylamido"}, "about": "Each species is calculated as one uncharged molecule in vacuum, in its lowest form found, whatever its form in a real solid, liquid or vapour. Molecules are chosen to fill series, and some have never been made.", "series": ["Loss of NMe2 from M(NMe2)2 as a radical, in the gas", "Loss of X from InX2 as a radical, in the gas", "Loss of NMe2 from In(NMe2)ₙ as a radical, in the gas"], "method": {"program": "The DFT code, in Gaussian basis sets, with all electrons and scalar relativity (X2C).", "structures": "Shapes, conformers and spins were searched with the learned potential OrbMol-v2. The lowest few of each spin were then relaxed in PBE0-D3(BJ), which also gave the harmonic vibrations. That used x2c-TZVPPall on C and H, and the energies' basis on other atoms.", "energies": "Single points on those structures, each with a search for lower electronic states, in x2c-TZVPPall (quadruple zeta from K on) with added diffuse functions, and with no counterpoise correction. Open shells are unrestricted, and so is a singlet where that lowers it. Each species has the spin that is lowest in ωB97M-V, which is the main method. ωB97M(2) is a double hybrid.", "CCSD(T)": "On restricted Hartree–Fock orbitals, in x2c-TZVPPall, plus MP2's change on going to x2c-QZVPPall with added diffuse functions. Hf to Hg instead have cc-pwCVTZ-PP and cc-pwCVQZ-PP, with core potentials. The valence is correlated, with any shells just under it, and the rest is frozen. It isn't extrapolated to a complete basis.", "thermal_terms": "An ideal gas at 1 bar, of rigid rotors with PBE0-D3(BJ)'s unscaled harmonic vibrations. The entropy of modes under about 100 cm⁻¹ is damped by Grimme's formula. Only one conformer counts, so entropies and free energies of floppy molecules are rough. All the methods share these terms, and the spin–orbit shift.", "charges_and_bond_orders": "Intrinsic charges and spin populations come from the DFT code's own form of intrinsic atomic orbitals, and bond orders are Wiberg–Mayer indices in similar orbitals.", "spin_orbit_coupling": "Its shift is that of self-consistent two-component PBE0, in a triple-zeta basis with spin–orbit core potentials on heavy atoms. A light degenerate radical has its first-order lowering instead, and a free F, Cl or Br atom has its hydride's shift plus that lowering (an atom's from the DFT code's built-in PBE atom)."}, "check_against_measurements": "This reaction counts as unchecked, as the check had too few cases like it. On 36 measured main-group bond enthalpies (nearly all to H, halogens or alkyls, and none of them to Ga or In), ωB97M-V is off by a mean of 10 kJ/mol (3.1%), and passes the marks that were set beforehand.", "check_of_the_search": "Of 139 random reactions that were searched again, with 2.5 times the effort and other random starts, 0 of 263 species and 2 of 32 saddles came out over 4 kJ/mol lower. The largest fall in a barrier was 41 kJ/mol (13%). The reaction enthalpies moved by a mean of 0.1 kJ/mol (0.04%). That leaves out 1 whose repeat hadn't ended.", "doubts": ["Some of these results are doubtful; see the notes after them."], "products_less_reactants": {"enthalpy_at_298_K_kJ_per_mol": {"ωB97M-V": 59.1, "PBE0-D3(BJ)": 62.7, "r²SCAN-D4": 72.2, "ωB97M(2)": 63.5, "CCSD(T)": 58.1}, "agreement": "The 5 values agree on its sign. They span 14 kJ/mol, or 24% of ωB97M-V's.", "its_parts_kJ_per_mol": {"ωB97M-V electronic energy": 67.9, "spin–orbit shift": 0.2, "PBE0-D3(BJ) zero-point energy": -9.7, "heating to 298 K": 0.7}, "PBE0-D3(BJ)_entropy_at_298_K_J_per_mol_K": 165, "ωB97M-V_Gibbs_energy_at_1_bar_kJ_per_mol": {"298 K": 10, "500 K": -25, "700 K": -59}, "D3(BJ)_dispersion's_part_of_PBE0's_value_kJ_per_mol": 9.7}, "the_broken_bond_in_PBE0-D3(BJ)": {"ligand": "NMe2", "distances_Å": {"In–N": 2.11}, "bond_order": 0.89, "relaxed_force_constant_N_per_m": 100, "ligand's_intrinsic_charge_e": -0.27, "ligand's_Bader_charge_e": -0.44, "electronic_energy_to_part_the_unrelaxed_fragments_kJ_per_mol": 80, "their_relaxation_afterwards_kJ_per_mol": {"the rest": -8, "the ligand": -1}}, "ceilings_on_the_rate": {"method": "A rough ceiling, as no path was searched: the equilibrium constant, times the rate at which the two products would rejoin if every collision of hard spheres 5 Å across did so, and at most kT/h. A barrier to rejoining, a change of spin or the need to line up makes the real rate lower, perhaps by powers of ten. It's the forward rate alone, in the high-pressure limit, so a small molecule at a reactor's pressure can be far slower, and a surface far faster. The rates aren't checked against measurements, and an error of 10 kJ/mol changes one 8-fold at 300 °C. The methods share their entropies, whose error can be tenfold too, and isn't in the spread.", "200 °C": {"log10_of_the_rate_per_s": {"ωB97M-V": 12.0, "PBE0-D3(BJ)": 11.6, "r²SCAN-D4": 10.6, "ωB97M(2)": 11.5, "CCSD(T)": 12.1}, "spread_across_methods_in_powers_of_ten": 1.5, "in_ωB97M-V": {"set_by": "the products' parting", "ΔH_kJ_per_mol": 57, "log10_of_the_prefactor_of_exp(−ΔH/RT)_per_s": 18.3}}, "300 °C": {"log10_of_the_rate_per_s": {"ωB97M-V": 13.1, "PBE0-D3(BJ)": 12.8, "r²SCAN-D4": 12.0, "ωB97M(2)": 12.8, "CCSD(T)": 13.1}, "spread_across_methods_in_powers_of_ten": 1.1, "at the cap that kT/h sets": ["ωB97M-V", "CCSD(T)"]}, "400 °C": {"log10_of_the_rate_per_s": {"ωB97M-V": 13.1, "PBE0-D3(BJ)": 13.1, "r²SCAN-D4": 12.9, "ωB97M(2)": 13.1, "CCSD(T)": 13.1}, "spread_across_methods_in_powers_of_ten": 0.2, "at the cap that kT/h sets": ["ωB97M-V", "PBE0-D3(BJ)", "ωB97M(2)", "CCSD(T)"]}}, "species": [{"species": "In(NMe2)2", "name": "bis(dimethylamido)indium", "formula": "C4H12InN2", "spin": "doublet", "⟨S²⟩_in_ωB97M-V": 0.765, "starts_relaxed": {"by the learned potential": 32, "by DFT, until clearly higher": 1}, "in_PBE0-D3(BJ)": {"bonds_to_the_centre": [{"ligand": "NMe2", "count": 2, "distances_Å": {"In–N": 2.11}, "bond_order": 0.89, "relaxed_force_constant_N_per_m": 100, "ligand's_intrinsic_charge_e": -0.27}], "angles_degrees": {"N–In–N": [103]}, "centre's_charge_e": {"intrinsic": 0.55, "Bader": 0.89}, "centre's_intrinsic_spin_population": 0.42, "dipole_moment_D": 0.01, "highest_filled_level_eV": -5.43, "orbital_gap_eV": 2.42, "zero_point_energy_kJ_per_mol": 422.8, "entropy_at_298_K_J_per_mol_K": 440, "strongest_harmonic_infrared_bands_[cm⁻¹,km/mol]": [[967, 51], [1119, 113], [1444, 134], [2954, 794], [2990, 161]], "atoms_Å": "In 0.000 0.000 0.000; C 2.932 1.021 -0.146; N 1.710 1.076 0.610; C 1.530 2.359 1.241; H 3.005 1.802 -0.919; H 3.795 1.158 0.523; H 3.045 0.052 -0.637; H 0.587 2.391 1.792; H 1.542 3.202 0.532; H 2.345 2.541 1.958; C -0.682 -0.234 2.989; N -1.245 0.083 1.700; C -2.635 -0.278 1.624; H -1.192 0.344 3.774; H -0.785 -1.295 3.263; H 0.379 0.024 3.021; H -3.215 0.298 2.361; H -2.824 -1.342 1.836; H -3.043 -0.056 0.636"}}, {"species": "In(NMe2)", "name": "(dimethylamido)indium", "formula": "C2H6InN", "spin": "singlet", "spins_tried": ["singlet", "triplet"], "starts_relaxed": {"by the learned potential": 22, "by DFT, until clearly higher": 2}, "in_PBE0-D3(BJ)": {"bonds_to_the_centre": [{"ligand": "NMe2", "count": 1, "distances_Å": {"In–N": 2.089}, "bond_order": 0.95, "relaxed_force_constant_N_per_m": 222, "ligand's_intrinsic_charge_e": -0.4}], "centre's_charge_e": {"intrinsic": 0.4, "Bader": 0.59}, "dipole_moment_D": 0.35, "highest_filled_level_eV": -5.56, "orbital_gap_eV": 4.09, "zero_point_energy_kJ_per_mol": 210.4, "entropy_at_298_K_J_per_mol_K": 325, "strongest_harmonic_infrared_bands_[cm⁻¹,km/mol]": [[980, 133], [1232, 44], [2944, 321], [2968, 122], [3052, 72]], "atoms_Å": "In 0.000 0.000 0.000; C -3.046 -0.691 0.078; N -1.780 -0.803 0.744; C -1.875 -1.528 1.979; H -2.950 -0.133 -0.860; H -3.797 -0.166 0.691; H -3.476 -1.675 -0.173; H -2.242 -2.557 1.832; H -0.898 -1.602 2.468; H -2.561 -1.047 2.695"}}, {"species": "NMe2", "name": "dimethylaminyl radical", "formula": "C2H6N", "smiles": "C[N]C", "spin": "doublet", "⟨S²⟩_in_ωB97M-V": 0.754}], "notes_on_the_results": {"doubts": ["The DFT code warned of In(NMe2)2 in CCSD(T) (large singles), so that method's value is less sure."]}, "run_times": ["search over shapes, conformers and spins, with the learned potential OrbMol-v2, 3 runs (9 to 19 atoms): 11 to 106 s each on 4 vCPUs (AMD EPYC).", "PBE0-D3(BJ) relaxations and vibrations, in the DFT code (19 atoms): 349 s on 8 vCPUs (AMD EPYC).", "single points in four functionals, with PBE0's charges and bond orders, in the DFT code (19 atoms): 111 s on 8 vCPUs (AMD EPYC).", "PBE0-D3(BJ) relaxations and vibrations, in the DFT code, 2 runs (9 to 10 atoms): 16 to 197 s each on 4 vCPUs (AMD EPYC).", "single points in four functionals, with PBE0's charges and bond orders, in the DFT code, 2 runs (9 to 10 atoms): 31 to 80 s each on 4 vCPUs (AMD EPYC).", "PBE0 single points without and with spin–orbit coupling, in the DFT code (19 atoms): 69 s on 8 vCPUs (AMD EPYC).", "CCSD(T) in a triple-zeta basis, and MP2 in a quadruple-zeta one, in the DFT code, in which at least one calculation stopped for want of memory (19 atoms): 329 s on 16 vCPUs (AMD EPYC).", "CCSD(T) in a triple-zeta basis, and MP2 in a quadruple-zeta one, in the DFT code (19 atoms): 1,961 s on 32 vCPUs (AMD EPYC).", "PBE0 single points without and with spin–orbit coupling, in the DFT code, 2 runs (9 to 10 atoms): 8 to 23 s each on 4 vCPUs (AMD EPYC).", "CCSD(T) in a triple-zeta basis, and MP2 in a quadruple-zeta one, in the DFT code (10 atoms): 24 s on 16 vCPUs (AMD EPYC).", "CCSD(T) in a triple-zeta basis, and MP2 in a quadruple-zeta one, in the DFT code (9 atoms): 28 s on 8 vCPUs (AMD EPYC).", "PBE0-D3(BJ) single points of the two unrelaxed fragments, in the DFT code (10 atoms): 14 s on 4 vCPUs (AMD EPYC)."]}